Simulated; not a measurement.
{"material": "Ba₀.₅Sr₀.₅Hf₀.₅Ti₀.₅O₃/NaTaO₃ on AgNbO₃(001)", "family": "junctions of perovskite oxides", "design": {"substrate": "AgNbO3", "face": "001", "first": "Ba0.5Sr0.5Hf0.5Ti0.5O3", "second": "NaTaO3"}, "junction": "Ba₀.₅Sr₀.₅Hf₀.₅Ti₀.₅O₃/NaTaO₃ on AgNbO₃(001)", "structure": "perovskite", "substrate": "AgNbO₃", "face": "(001)", "method": {"program": "dft", "version": "0.2.0 for most permittivities and relaxations of superlattices", "settings": "PAW at 520 eV. Each layer is relaxed in r²SCAN as a strained bulk crystal. Its band edges are those of a dielectric-dependent hybrid, which is PBE0 with its share of exact exchange set once to the inverse of the layer's electronic permittivity in r²SCAN. r²SCAN adds the shifts from a finer k-mesh and from spin–orbit coupling. The potentials at the atoms of an r²SCAN superlattice line up the two layers, whose middles are held while the interfaces relax, and the barriers are the mean of its two interfaces'."}, "check_against_measurements": {"summary": "The barrier for holes was compared with five measured junctions (Schafranek et al., 2011; Treske et al., 2015; Baniecki et al., 2017; Kim et al., 2019; Hoffmann et al., 2026), which are too few for a verdict. Two of the five are photoemission values that their authors think 0.3 and 0.4 eV too small, and two more junctions were left out since laboratories disagree. Its mean error was 0.58 eV in a value, more than the measured values' mean size of 0.34 eV, and 0.43 eV in a change between two junctions, which beats predicting no change (0.73 eV) only through one of the five. Two barriers calculated as 1.1 eV were measured as 0.16 and 0.30 eV, and one calculated as −0.54 eV as 0.15 eV. HSE06, which hadn't been chosen beforehand, did better on the same five, with 0.37 eV in a value and 0.16 eV in a change. The barrier for electrons did worse than predicting no change, with a mean error of 1.2 eV on six junctions, whose values were derived from valence offsets and gaps, or from tunnelling fits that their authors call underestimates (Kim et al., 2017 and 2019; Cho et al., 2021). Alloys and the gaps are unchecked.", "properties": {"barrier for holes": {"bar": "missed, with too few cases, an error in a change of 0.43 eV, against a bar of 0.35 and 0.73 for predicting no change, and an error in a value of 0.58 eV, against a bar of 0.17", "least_change_taken_as_resolved": "0.75 eV"}}, "failed": {"barrier for electrons": "an error in a change of 0.83 eV, against a bar of 0.13 and 0.27 for predicting no change"}}, "warnings": "An alloy is one small ordered cell, the interfaces are undoped, and the atoms don't vibrate. Whether a layer could be grown, or would relax its strain, separate or take another structure, is untested. Each bulk layer keeps a centre of inversion, so a ferroelectric is calculated unpolarised. The superlattice's free planes can polarise. In five junctions with a titanate, barring their moves in the plane changed the r²SCAN line-up by up to 0.05 eV. Relaxed in the DFT code's r²SCAN, eleven alloys' lattice constants lay from 0.1% below to 0.8% above the interpolated ones, so an alloy's strains can be out by that much. Two B cations in equal amounts are in rock-salt order, whose gap may be far from a random alloy's. The layers share an AO plane at one interface and a BO₂ plane at the other, and the barriers are the mean of the two. Those planes leave no charge even where the cations' valences differ, so any electron gas is left out.", "definitions": "The barrier for electrons is the second layer's conduction edge less the first's, and that for holes is the first's valence edge less the second's. Of the four methods, the last is the result, and the only one that the check against measurements speaks of. The substrate only sets the lattice in the plane. Strain is positive under tension, against a lattice that in an alloy is interpolated linearly between calculated ones.", "barriers_from_the_first_layer_into_the_second_eV": {"r²SCAN": {"electrons": -0.163, "holes": 0.146}, "HSE06": {"electrons": -0.274, "holes": 0.108}, "dielectric-dependent hybrid": {"electrons": -0.226, "holes": 0.147}, "that hybrid with spin–orbit coupling": {"electrons": -0.318, "holes": 0.152}}, "calculated_alignment": "staggered (type II)", "layers": [{"material": "Ba₀.₅Sr₀.₅Hf₀.₅Ti₀.₅O₃", "is_an_ordered_model_of_an_alloy": true, "strains_along_the_cell_vectors_in_the_plane_percent": [-2.8, -2.8], "principal_strains_in_the_plane_percent": [-2.8, -2.8], "strain_along_the_growth_percent": 2.25, "mean_bonds_A": {"Hf–O": 2.059, "Ti–O": 1.956}, "mean_B_O_B_angles_degrees": {"in the plane": 166.3, "across the plane": 180.0}, "electronic_permittivity_r2scan": 4.89, "share_of_exact_exchange": 0.204, "orbitals_of_the_edges_r2scan": {"valence": {"O 2p": 0.984, "Ba 5p": 0.005}, "conduction": {"O 2p": 0.03, "Hf 5d": 0.252, "Ti 3d": 0.717}}, "gap_eV": {"r²SCAN": 3.093, "HSE06": 4.219, "dielectric-dependent hybrid": 4.537, "that hybrid with spin–orbit coupling": 4.511}, "structure_before_relaxing_A": {"symbols": ["O", "O", "O", "O", "O", "O", "O", "O", "O", "O", "O", "O", "Hf", "Ti", "Ti", "Hf", "Ba", "Sr", "Ba", "Sr"], "cell": [[5.555, 0.0, 0.0], [0.0, 5.555, 0.0], [0.0, 0.0, 8.220877]], "positions": [[1.249875, 1.527625, -0.205528], [4.027375, 1.249875, 0.205528], [1.527625, 4.305125, -0.205528], [4.305125, 4.027375, 0.205528], [0.277742, 0.0, 2.055219], [2.499758, 2.7775, 2.055219], [1.527625, 1.249875, 4.315966], [4.305125, 1.527625, 3.904911], [1.249875, 4.027375, 4.315966], [4.027375, 4.305125, 3.904911], [-0.277742, 0.0, 6.165658], [3.055242, 2.7775, 6.165658], [0.0, 0.0, 0.0], [2.7775, 2.7775, 0.0], [0.0, 0.0, 4.110438], [2.7775, 2.7775, 4.110438], [2.7775, 0.0, 2.055219], [0.0, 2.7775, 2.055219], [2.7775, 0.0, 6.165658], [0.0, 2.7775, 6.165658]]}, "structure_after_relaxing_A": {"symbols": ["O", "O", "O", "O", "O", "O", "O", "O", "O", "O", "O", "O", "Hf", "Ti", "Ti", "Hf", "Ba", "Sr", "Ba", "Sr"], "cell": [[5.555, 0.0, 0.0], [0.0, 5.555, 0.0], [0.000147, -0.000331, 8.263734]], "positions": [[1.243381, 1.614453, 8.264292], [3.977819, 1.283851, -0.000378], [1.577328, 4.270818, 8.264112], [4.311766, 3.940216, -0.000558], [-0.000418, -0.000298, 2.105011], [2.778094, 2.777716, 2.026914], [1.493974, 1.199766, 4.131364], [4.392629, 1.534475, 4.132211], [1.162518, 4.020194, 4.131523], [4.061173, 4.354903, 4.13237], [5.555565, -3.3e-05, 6.158723], [2.777053, 2.776953, 6.23682], [0.0, 0.0, 0.0], [2.7775, 2.7775, 0.0], [7.3e-05, -0.000165, 4.131867], [2.777573, 2.777335, 4.131867], [2.777532, -1.3e-05, 2.066047], [2.2e-05, 2.777209, 2.066304], [2.777615, -0.000318, 6.197687], [0.000125, 2.77746, 6.19743]]}}, {"material": "NaTaO₃", "is_an_ordered_model_of_an_alloy": false, "strains_along_the_cell_vectors_in_the_plane_percent": [1.18, 1.18], "principal_strains_in_the_plane_percent": [1.18, 1.18], "strain_along_the_growth_percent": -0.24, "mean_bonds_A": {"Ta–O": 1.987}, "mean_B_O_B_angles_degrees": {"in the plane": 160.5, "across the plane": 157.3}, "electronic_permittivity_r2scan": 4.75, "share_of_exact_exchange": 0.211, "orbitals_of_the_edges_r2scan": {"valence": {"O 2p": 0.996}, "conduction": {"O 2p": 0.011, "Ta 5d": 0.989}}, "gap_eV": {"r²SCAN": 3.076, "HSE06": 4.053, "dielectric-dependent hybrid": 4.458, "that hybrid with spin–orbit coupling": 4.345}, "structure_before_relaxing_A": {"symbols": ["O", "O", "O", "O", "O", "O", "O", "O", "O", "O", "O", "O", "Ta", "Ta", "Ta", "Ta", "Na", "Na", "Na", "Na"], "cell": [[5.555, 0.0, 0.0], [0.0, 5.555, 0.0], [0.0, 0.0, 7.710356]], "positions": [[1.249875, 1.527625, -0.192735], [4.027375, 1.249875, 0.192735], [1.527625, 4.305125, -0.192735], [4.305125, 4.027375, 0.192735], [0.277785, 0.0, 1.927589], [2.499715, 2.7775, 1.927589], [1.249875, 1.527625, 4.047913], [4.027375, 1.249875, 3.662443], [1.527625, 4.305125, 4.047913], [4.305125, 4.027375, 3.662443], [-0.277785, 0.0, 5.782767], [3.055285, 2.7775, 5.782767], [0.0, 0.0, 0.0], [2.7775, 2.7775, 0.0], [0.0, 0.0, 3.855178], [2.7775, 2.7775, 3.855178], [2.7775, 0.0, 1.927589], [0.0, 2.7775, 1.927589], [2.7775, 0.0, 5.782767], [0.0, 2.7775, 5.782767]]}, "structure_after_relaxing_A": {"symbols": ["O", "O", "O", "O", "O", "O", "O", "O", "O", "O", "O", "O", "Ta", "Ta", "Ta", "Ta", "Na", "Na", "Na", "Na"], "cell": [[5.555, 0.0, 0.0], [0.0, 5.555, 0.0], [0.0, 0.0, 7.746722]], "positions": [[1.249063, 1.52715, 7.473047], [4.026563, 1.25035, 0.273675], [1.528437, 4.30465, 7.473047], [4.305937, 4.02785, 0.273675], [0.385472, 0.053991, 1.93668], [2.392028, 2.831491, 1.93668], [1.249063, 1.52715, 4.147035], [4.026563, 1.25035, 3.599686], [1.528437, 4.30465, 4.147035], [4.305937, 4.02785, 3.599686], [5.169528, -0.053991, 5.810041], [3.162972, 2.723509, 5.810041], [0.0, -0.0, -0.0], [2.7775, 2.7775, -0.0], [0.0, -0.0, 3.873361], [2.7775, 2.7775, 3.873361], [2.807572, -0.097835, 1.93668], [-0.030072, 2.679665, 1.93668], [2.747428, 0.097835, 5.810041], [0.030072, 2.875335, 5.810041]]}}], "superlattice": {"thicknesses_A": {"Ba₀.₅Sr₀.₅Hf₀.₅Ti₀.₅O₃": 22.7, "NaTaO₃": 25.2}, "atoms_held": [1, 3, 6, 8, 11, 14, 17, 20, 23, 26, 29, 31, 34, 36, 39, 42, 45, 48, 51, 53, 56, 59, 63, 66, 70, 73, 76, 79, 82, 85, 89, 92, 95, 98, 102, 105, 108, 111, 115, 118], "structure_before_relaxing_A": {"symbols": ["O", "O", "O", "O", "O", "O", "O", "O", "O", "O", "O", "O", "O", "O", "O", "O", "O", "O", "O", "O", "O", "O", "O", "O", "O", "O", "O", "O", "O", "O", "O", "O", "O", "Hf", "Hf", "Hf", "Ti", "Ti", "Ti", "Ti", "Ti", "Hf", "Hf", "Hf", "Ba", "Ba", "Ba", "Sr", "Sr", "Sr", "Ba", "Ba", "Sr", "Sr", "Sr", "O", "O", "O", "O", "O", "O", "O", "O", "O", "O", "O", "O", "O", "O", "O", "O", "O", "O", "O", "O", "O", "O", "O", "O", "O", "O", "O", "O", "O", "O", "O", "O", "O", "O", "O", "O", "O", "O", "O", "Ta", "Ta", "Ta", "Ta", "Ta", "Ta", "Ta", "Ta", "Ta", "Ta", "Ta", "Ta", "Ta", "Na", "Na", "Na", "Na", "Na", "Na", "Na", "Na", "Na", "Na", "Na", "Na", "Na"], "cell": [[5.555, 0.0, 0.0], [0.0, 5.555, 0.0], [0.000404, -0.00091, 47.902115]], "positions": [[1.243234, 1.614784, 0.000558], [1.243381, 1.614453, 8.264292], [1.243528, 1.614122, 16.528026], [3.977966, 1.28352, 8.263356], [3.978113, 1.283189, 16.52709], [1.577181, 4.271149, 0.000378], [1.577328, 4.270818, 8.264112], [1.577475, 4.270487, 16.527846], [4.311913, 3.939885, 8.263176], [4.31206, 3.939554, 16.52691], [5.554582, 5.554702, 2.105011], [5.554729, 5.554371, 10.368745], [5.554876, 5.55404, 18.632479], [2.778094, 2.777716, 2.026914], [2.778241, 2.777385, 10.290648], [2.778388, 2.777054, 18.554382], [1.493974, 1.199766, 4.131364], [1.494121, 1.199435, 12.395098], [1.494268, 1.199104, 20.658832], [4.392629, 1.534475, 4.132211], [4.392776, 1.534144, 12.395945], [4.392923, 1.533813, 20.659679], [1.162518, 4.020194, 4.131523], [1.162665, 4.019863, 12.395257], [1.162812, 4.019532, 20.658991], [4.061173, 4.354903, 4.13237], [4.06132, 4.354572, 12.396104], [4.061467, 4.354241, 20.659838], [0.000565, -3.3e-05, 6.158723], [0.000712, 5.554636, 14.422457], [2.777053, 2.776953, 6.23682], [2.7772, 2.776622, 14.500554], [2.777347, 2.776291, 22.764288], [0.0, -0.0, -0.0], [0.000147, 5.554669, 8.263734], [0.000294, 5.554338, 16.527468], [2.777647, 2.777169, 8.263734], [2.777794, 2.776838, 16.527468], [7.3e-05, 5.554835, 4.131867], [0.00022, 5.554504, 12.395601], [0.000367, 5.554173, 20.659335], [2.777573, 2.777335, 4.131867], [2.77772, 2.777004, 12.395601], [2.777867, 2.776673, 20.659335], [2.777532, -1.3e-05, 2.066047], [2.777679, 5.554656, 10.329781], [2.777826, 5.554325, 18.593515], [2.2e-05, 2.777209, 2.066304], [0.000169, 2.776878, 10.330038], [0.000316, 2.776547, 18.593772], [2.777615, 5.554682, 6.197687], [2.777762, 5.554351, 14.461421], [0.000125, 2.77746, 6.19743], [0.000272, 2.777129, 14.461164], [0.000419, 2.776798, 22.724898], [1.249467, 1.52624, 24.388274], [1.249467, 1.52624, 32.134996], [1.249467, 1.52624, 39.881718], [4.026967, 1.24944, 24.935624], [4.026967, 1.24944, 32.682346], [4.026967, 1.24944, 40.429068], [4.026563, 1.25035, 0.273675], [1.528841, 4.30374, 24.388274], [1.528841, 4.30374, 32.134996], [1.528841, 4.30374, 39.881718], [4.306341, 4.02694, 24.935624], [4.306341, 4.02694, 32.682346], [4.306341, 4.02694, 40.429068], [4.305937, 4.02785, 0.273675], [0.385876, 0.053081, 26.598629], [0.385876, 0.053081, 34.345351], [0.385876, 0.053081, 42.092073], [2.392432, 2.830581, 26.598629], [2.392432, 2.830581, 34.345351], [2.392432, 2.830581, 42.092073], [1.249467, 1.52624, 28.808984], [1.249467, 1.52624, 36.555706], [1.249467, 1.52624, 44.302428], [4.026967, 1.24944, 28.261635], [4.026967, 1.24944, 36.008357], [4.026967, 1.24944, 43.755079], [1.528841, 4.30374, 28.808984], [1.528841, 4.30374, 36.555706], [1.528841, 4.30374, 44.302428], [4.306341, 4.02694, 28.261635], [4.306341, 4.02694, 36.008357], [4.306341, 4.02694, 43.755079], [5.169932, 5.500099, 22.725268], [5.169932, 5.500099, 30.47199], [5.169932, 5.500099, 38.218712], [5.169932, 5.500099, 45.965434], [3.163376, 2.722599, 30.47199], [3.163376, 2.722599, 38.218712], [3.163376, 2.722599, 45.965434], [0.000404, 5.55409, 24.661949], [0.000404, 5.55409, 32.408671], [0.000404, 5.55409, 40.155393], [2.777904, 2.77659, 24.661949], [2.777904, 2.77659, 32.408671], [2.777904, 2.77659, 40.155393], [2.7775, 2.7775, 0.0], [0.000404, 5.55409, 28.53531], [0.000404, 5.55409, 36.282032], [0.000404, 5.55409, 44.028754], [2.777904, 2.77659, 28.53531], [2.777904, 2.77659, 36.282032], [2.777904, 2.77659, 44.028754], [2.807976, 5.456255, 26.598629], [2.807976, 5.456255, 34.345351], [2.807976, 5.456255, 42.092073], [5.525332, 2.678755, 26.598629], [5.525332, 2.678755, 34.345351], [5.525332, 2.678755, 42.092073], [2.747832, 0.096925, 22.725268], [2.747832, 0.096925, 30.47199], [2.747832, 0.096925, 38.218712], [2.747832, 0.096925, 45.965434], [0.030476, 2.874425, 30.47199], [0.030476, 2.874425, 38.218712], [0.030476, 2.874425, 45.965434]]}, "structure_after_relaxing_A": {"symbols": ["O", "O", "O", "O", "O", "O", "O", "O", "O", "O", "O", "O", "O", "O", "O", "O", "O", "O", "O", "O", "O", "O", "O", "O", "O", "O", "O", "O", "O", "O", "O", "O", "O", "Hf", "Hf", "Hf", "Ti", "Ti", "Ti", "Ti", "Ti", "Hf", "Hf", "Hf", "Ba", "Ba", "Ba", "Sr", "Sr", "Sr", "Ba", "Ba", "Sr", "Sr", "Sr", "O", "O", "O", "O", "O", "O", "O", "O", "O", "O", "O", "O", "O", "O", "O", "O", "O", "O", "O", "O", "O", "O", "O", "O", "O", "O", "O", "O", "O", "O", "O", "O", "O", "O", "O", "O", "O", "O", "O", "Ta", "Ta", "Ta", "Ta", "Ta", "Ta", "Ta", "Ta", "Ta", "Ta", "Ta", "Ta", "Ta", "Na", "Na", "Na", "Na", "Na", "Na", "Na", "Na", "Na", "Na", "Na", "Na", "Na"], "cell": [[5.555, 0.0, 0.0], [0.0, 5.555, 0.0], [0.000404, -0.00091, 47.902115]], "positions": [[1.185329, 1.712293, -0.023434], [1.243381, 1.614453, 8.264292], [1.235987, 1.615487, 16.503244], [3.977966, 1.28352, 8.263356], [3.978305, 1.286801, 16.54803], [1.70889, 4.432357, -0.13676], [1.577328, 4.270818, 8.264112], [1.575409, 4.272959, 16.51004], [4.311913, 3.939885, 8.263176], [4.303504, 3.944248, 16.5404], [5.646876, 5.577095, 2.150984], [5.554729, 5.554371, 10.368745], [5.601429, 5.529344, 18.631769], [2.636923, 2.802232, 2.060113], [2.778241, 2.777385, 10.290648], [2.709292, 2.770033, 18.546297], [1.460489, 1.233069, 4.207099], [1.494121, 1.199435, 12.395098], [1.511135, 1.164725, 20.797951], [4.345296, 1.495648, 4.120842], [4.392776, 1.534144, 12.395945], [4.429871, 1.552599, 20.499674], [1.185556, 4.044909, 4.2132], [1.162665, 4.019863, 12.395257], [1.16464, 4.005198, 20.683746], [4.097027, 4.310078, 4.125826], [4.06132, 4.354572, 12.396104], [4.059686, 4.348994, 20.649339], [-0.021744, 0.008033, 6.176219], [0.000712, 5.554636, 14.422457], [2.799838, 2.777689, 6.255507], [2.7772, 2.776622, 14.500554], [2.974568, 2.688817, 22.721558], [0.008112, 0.017091, 0.001545], [0.000147, 5.554669, 8.263734], [0.000607, 5.554943, 16.522004], [2.777647, 2.777169, 8.263734], [2.767262, 2.775878, 16.526644], [0.011243, 5.551371, 4.140519], [0.00022, 5.554504, 12.395601], [-0.009725, 5.555706, 20.631739], [2.769222, 2.778552, 4.173184], [2.77772, 2.777004, 12.395601], [2.784682, 2.759563, 20.643101], [2.79151, -0.000983, 2.134273], [2.777679, 5.554656, 10.329781], [2.781554, 5.550746, 18.620172], [0.009081, 2.748719, 2.172765], [0.000169, 2.776878, 10.330038], [0.004674, 2.793741, 18.559987], [2.778854, 5.551156, 6.211926], [2.777762, 5.554351, 14.461421], [-0.006027, 2.770265, 6.220092], [0.000272, 2.777129, 14.461164], [0.002555, 2.76751, 22.549407], [1.162045, 1.602874, 24.511035], [1.249467, 1.52624, 32.134996], [1.245956, 1.528758, 39.864117], [3.969237, 1.184996, 24.881646], [4.026967, 1.24944, 32.682346], [4.020518, 1.249313, 40.42078], [3.943476, 1.240722, 0.182769], [1.57787, 4.343924, 24.38637], [1.528841, 4.30374, 32.134996], [1.527588, 4.303738, 39.872585], [4.380315, 3.938677, 24.79559], [4.306341, 4.02694, 32.682346], [4.302044, 4.026136, 40.426189], [4.401673, 3.914715, 0.292685], [0.337066, 0.0019, 26.589226], [0.385876, 0.053081, 34.345351], [0.388584, 0.068825, 42.070151], [2.450187, 2.891718, 26.598598], [2.392432, 2.830581, 34.345351], [2.37757, 2.822658, 42.074217], [1.239763, 1.539571, 28.762563], [1.249467, 1.52624, 36.555706], [1.23139, 1.551266, 44.279786], [4.009822, 1.223457, 28.262664], [4.026967, 1.24944, 36.008357], [4.009624, 1.241733, 43.753571], [1.554594, 4.316884, 28.810022], [1.528841, 4.30374, 36.555706], [1.558885, 4.330997, 44.248435], [4.339678, 3.993191, 28.297247], [4.306341, 4.02694, 36.008357], [4.318708, 4.009145, 43.732397], [5.332768, 5.590837, 22.692513], [5.1823, 5.509631, 30.471022], [5.169932, 5.500099, 38.218712], [5.2077, 5.468318, 45.913753], [3.160038, 2.708494, 30.474214], [3.163376, 2.722599, 38.218712], [3.100653, 2.747243, 45.953086], [0.033157, 5.513268, 24.610122], [0.000404, 5.55409, 32.408671], [-0.001785, 5.551369, 40.152625], [2.790706, 2.722277, 24.667601], [2.777904, 2.77659, 32.408671], [2.773639, 2.77267, 40.138764], [2.809596, 2.810884, -0.032929], [0.007288, 5.542119, 28.524414], [0.000404, 5.55409, 36.282032], [0.004329, 5.553149, 44.017614], [2.79253, 2.770228, 28.542625], [2.777904, 2.77659, 36.282032], [2.768994, 2.779603, 43.984744], [2.796753, 5.420204, 26.608271], [2.807976, 5.456255, 34.345351], [2.804517, 5.453429, 42.075951], [5.561738, 2.659753, 26.608488], [5.525332, 2.678755, 34.345351], [5.51937, 2.666078, 42.072477], [2.817778, -0.024197, 22.535471], [2.755826, 0.097134, 30.475553], [2.747832, 0.096925, 38.218712], [2.80476, 0.090643, 45.900261], [0.033743, 2.872804, 30.464921], [0.030476, 2.874425, 38.218712], [0.003946, 2.875464, 45.939712]]}}, "run_times": ["r²SCAN relaxation of a strained layer in the DFT code, 4 runs (20 atoms): 38 to 108 s each on 16 vCPUs (AMD EPYC, Intel Xeon).", "r²SCAN bands and permittivity of a strained layer in the DFT code, 2 runs (20 atoms): 53 to 185 s each on 16 vCPUs (AMD EPYC, Intel Xeon).", "r²SCAN, HSE06, dielectric-dependent hybrid and spin–orbit levels of a strained layer in the DFT code, 2 runs (20 atoms): 111 to 234 s each on 16 vCPUs (AMD EPYC).", "r²SCAN relaxation of the superlattice (120 atoms): 203 s on 16 vCPUs (AMD EPYC)."]}